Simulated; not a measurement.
{"formula": "SnGeSi2", "space_group": "I-42d", "property": "Bader charges", "method": {"name": "r²SCAN, with Bader's analysis of the density", "program": "our DFT code", "known_error": "In our tests on over 100 crystals, our DFT code's and VASP's mean charges of an element differed by 0.01 e in the median, and by about 0.3 e at most, in perchlorates, where our DFT code's match a calculation with all the electrons."}, "notes": ["A Bader charge is not an oxidation state: in a salt it's usually smaller, and in an alloy it also counts how the atoms share the space.", "Our own script averages the atoms' charges, and gives any maximum of the density on a bond between two like atoms of a non-metal or metalloid to those atoms.", "The values leave out spin–orbit coupling."], "values": {"mean_charges_e": {"Sn": 0.23, "Ge": -0.28, "Si": 0.02}, "mean_basin_volumes_Å3": {"Sn": 27.8, "Ge": 23.7, "Si": 22.4}}, "structure": {"cell": {"a": 5.788, "c": 11.509}, "sites": [["Sn", "4a", 0, 0, 0], ["Ge", "4b", 0, 0, 0.5], ["Si", "8d", 0.2765, 0.25, 0.125]], "relaxed_in": "r²SCAN", "starting_structure": "a calculated one from the Alexandria database"}, "ground_state": {"method": "r²SCAN", "program": "our DFT code", "energy_above_hull_meV_per_atom": 99, "magnetic_order": "none"}, "notes_on_the_results": {"notes": ["The remaining notes are on the crystal's structure and ground state.", "At its size, the gap in r²SCAN is typically 20 to 40% too narrow, by our tests, and can be under half the real one."]}, "run_times": {"this_property": ["Our DFT code, r²SCAN single point with Bader charges (8 atoms, 200 k-points): 14 s on 4 vCPUs (AMD EPYC)."]}}